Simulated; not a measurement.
{"formula": "CuCo3S8", "space_group": "R-3", "property": "band gap", "method": {"name": "HSE06, without phonons or spin–orbit coupling", "program": "dft", "known_error": "In our tests HSE06 and r²SCAN disagreed on which magnets are half-metals, as on Co₂MnSi and Co₂FeSi, and we have no test of one spin's gap against measurement."}, "notes": ["HSE06 exaggerates a metal's splitting of the spins, and can make a half-metal of one that really has no such gap, or no moments.", "The calculation keeps the crystal's symmetry, so it could miss a gap that needs orbitals or charges to order, or atoms to pair.", "The remaining notes are on the crystal's structure and ground state.", "Without a U, r²SCAN can turn an insulating sulfide or selenide with moments into a metal, as r²SCAN did GaV₄S₈ in our tests, though most such metals had no gap in HSE06 either.", "r²SCAN can give a metal moments that are too large, or that the real one lacks, and can choose the wrong order."], "values": {"band_gap_eV": 0.0, "gap_of_one_spin_eV": 1.99}, "structure": {"cell": {"a": 7.911, "c": 9.626}, "sites": [["Cu", "3a", 0, 0, 0], ["Co", "9e", 0.5, 0, 0], ["S", "6c", 0, 0, 0.3903], ["S", "18f", 0.0215, 0.2691, 0.8649]], "relaxed_in": "r²SCAN", "starting_structure": "a calculated one from the Open Quantum Materials Database"}, "ground_state": {"method": "r²SCAN", "program": "dft", "energy_above_hull_meV_per_atom": 34, "band_gap_eV": 0.0, "magnetic_order": "ferromagnetic"}, "notes_on_the_results": {"notes": ["It is a half-metal in HSE06: the minority spin has a gap of 1.99 eV, with the Fermi level about 0.5 eV above the gap's lower edge.", "In r²SCAN it is a half-metal too."]}, "run_times": {"this_property": ["HSE06 single point with band energies, 2 runs (12 atoms, 108 k-points, bands at 7 k-points, spin-polarised): 1.9 to 2.1 min each on 16 vCPUs (AMD EPYC).", "PBEsol+U single point, 2 runs (12 atoms, 3×3×3 k-mesh, spin-polarised): 7 s each on 4 vCPUs (AMD EPYC).", "PBEsol+U search for the lowest filling of the orbitals (12 atoms, 3×3×3 k-mesh, spin-polarised, light settings): 8 s on 4 vCPUs (AMD EPYC).", "Together these used 65 vCPU-minutes."]}}